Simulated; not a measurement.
{"formula": "C20H12AgN3O3", "space_group": "P-1", "property": "orbital make-up of the electronic states", "method": {"name": "r²SCAN+rVV10, with Löwdin's projections of the states", "program": "our DFT code", "known_error": "In our tests on 61 crystals, our DFT code and VASP agreed within 0.05 eV on a centre and 1 point on a share nine times in ten, but another choice of orbitals often changes a share by 10 to 60% of itself, and typically moves a centre by 0.1 eV, or by 0.3 for an early metal's d and 0.7 for a metal's p."}, "notes": ["Our DFT code projects the states on free atoms' orbitals, made orthogonal by Löwdin's method, and our own script averages over energy, so counts and shares are approximate.", "A shell's centre is the mean energy of the middle 80% of its filled states, over all its element's atoms, and its marks are the means around their 10% and 90% points. Its count includes its share of the bonds, so a formally empty shell has one too.", "Energies are from the valence-band top, and states are counted down to −12 eV. A shell may have gaps between its marks, so its centre is a mean and needn't be a level. Weight in a distant band can pull a mark far out, and the centre too.", "The shares of the highest filled and the lowest empty state are means over any states that are degenerate with them. Those within 0.3 eV can differ, since a flatter band nearby can outweigh that state.", "The rest of the states lies in shells that aren't named, such as most elements' outer s, or in no orbital, as between the atoms. Most metals' empty p shells aren't projected on, so their neighbours' counts and shares take in part of that weight.", "The remaining notes are on the crystal's structure and ground state.", "r²SCAN+rVV10 puts Cu's and Ag's filled d levels too high, so such a compound's gap is typically 0.6 to 1.1 eV too narrow, and can close."], "caution": "Some of these results are doubtful; see the notes after them.", "structure": {"cell": {"a": 9.224, "b": 9.761, "c": 10.674, "alpha": 113.67, "beta": 95.87, "gamma": 104.85}, "sites": [["Ag", "2i", 0.0853, 0.4975, 0.1926], ["C", "2i", 0.0698, 0.294, 0.5678], ["C", "2i", 0.1208, 0.1824, 0.4739], ["C", "2i", 0.1328, 0.4542, 0.598], ["C", "2i", 0.1341, 0.7131, 0.7121], ["C", "2i", 0.2379, 0.2264, 0.409], ["C", "2i", 0.2508, 0.4997, 0.5323], ["C", "2i", 0.2494, 0.7679, 0.6488], ["C", "2i", 0.3025, 0.3824, 0.4387], ["C", "2i", 0.3023, 0.9292, 0.6794], ["C", "2i", 0.3086, 0.6593, 0.5602], ["C", "2i", 0.3153, 0.2944, 0.1052], ["C", "2i", 0.3499, 0.069, 0.7093], ["C", "2i", 0.3532, 0.3455, 0.8075], ["C", "2i", 0.3755, 0.6286, 0.912], ["C", "2i", 0.3816, 0.1781, 0.0541], ["C", "2i", 0.4034, 0.4541, 0.1528], ["C", "2i", 0.42, 0.7181, 0.2526], ["C", "2i", 0.4228, 0.2316, 0.7524], ["C", "2i", 0.439, 0.5057, 0.8546], ["C", "2i", 0.4631, 0.7832, 0.9553], ["O", "2i", 0.0291, 0.3574, 0.9266], ["O", "2i", 0.1024, 0.8252, 0.0231], ["O", "2i", 0.1442, 0.8539, 0.2381], ["N", "2i", 0.0739, 0.7764, 0.1123], ["N", "2i", 0.0795, 0.5646, 0.6891], ["N", "2i", 0.3363, 0.5688, 0.206], ["H", "2i", 0.0192, 0.7393, 0.3805], ["H", "2i", 0.0712, 0.0583, 0.4477], ["H", "2i", 0.0888, 0.7964, 0.785], ["H", "2i", 0.1948, 0.2652, 0.1103], ["H", "2i", 0.2347, 0.3138, 0.8171], ["H", "2i", 0.2738, 0.135, 0.3343], ["H", "2i", 0.2566, 0.598, 0.9209], ["H", "2i", 0.3119, 0.0561, 0.0199], ["H", "2i", 0.3622, 0.8053, 0.2928], ["H", "2i", 0.3919, 0.4179, 0.3889], ["H", "2i", 0.3983, 0.6964, 0.5112], ["H", "2i", 0.4127, 0.8757, 0.9997]], "relaxed_in": "r²SCAN+rVV10", "starting_structure": "a measured one from the Crystallography Open Database"}, "values": {"filled_shells": {"Ag 4d": {"electrons_per_atom": 9.9, "centre_eV": -1.59, "lower_mark_eV": -3.4, "upper_mark_eV": -0.3}, "C 2p": {"electrons_per_atom": 2.8, "centre_eV": -5.07, "lower_mark_eV": -9.8, "upper_mark_eV": -1.2}, "O 2p": {"electrons_per_atom": 4.5, "centre_eV": -3.32, "lower_mark_eV": -8.4, "upper_mark_eV": -0.5}, "N 2p": {"electrons_per_atom": 3.0, "centre_eV": -5.61, "lower_mark_eV": -9.4, "upper_mark_eV": -1.5}, "H 1s": {"electrons_per_atom": 0.7, "centre_eV": -6.11, "lower_mark_eV": -10.2, "upper_mark_eV": -3.4}}, "shares_within_0.3_eV_of_the_valence_band_top_percent": {"O 2p": 35, "C 2p": 30, "Ag 4d": 24, "N 2p": 7, "the rest": 4}, "shares_within_0.3_eV_of_the_conduction_band_bottom_percent": {"C 2p": 87, "N 2p": 9, "the rest": 3}, "shares_of_the_highest_filled_state_percent": {"O 2p": 53, "Ag 4d": 24, "C 2p": 16, "N 2p": 5, "the rest": 2}, "shares_of_the_lowest_empty_state_percent": {"C 2p": 90, "N 2p": 7, "the rest": 3}}, "ground_state": {"method": "r²SCAN+rVV10", "program": "our DFT code", "energy_above_hull_meV_per_atom": 374, "magnetic_order": "none"}, "notes_on_the_results": {"notes": ["What a shell has below the lowest energy that is counted, as in the 2s bands of N, O and F, is left out, so its count can be short. That limit may run through a band here, so the marks and centres of H 1s may depend on it."]}, "run_times": {"this_property": ["Our DFT code, r²SCAN+rVV10 single point with density of states (78 atoms, 3×3×3 k-mesh, 294-point k-mesh for the density of states): 5.9 min on 16 vCPUs (AMD EPYC)."]}}